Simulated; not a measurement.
{"formula": "SrMn2Sb2", "space_group": "P-3m1", "property": "dielectric response", "method": {"name": "r²SCAN+rVV10 finite displacements for the vibrations and the Born charges, by forces and Berry phases, and HSE06 perturbation theory for the electronic permittivity, at 0 K, in its magnetic order", "program": "dft", "known_error": "In our tests of this method on magnetic insulators in which HSE06 gave a value, most of them with a U, the electronic permittivity was typically 5% from the measured one (12 crystals, whose mean errors reached 10%), and the static one typically 7% (15, many measured at room temperature, whose mean errors reached 21%)."}, "notes": ["Perturbation theory here doesn't take r²SCAN with spin, so the electronic permittivity is HSE06's, on the same structure.", "The indices and the reflectance, at normal incidence, hold well below the gap and above the vibrations, and the polarisability is by Clausius and Mossotti's relation. A single permittivity is a mean over directions, and the single index and the reflectance follow from the mean electronic permittivity. The principal indices are listed lowest first, and the birefringence is their spread.", "Tensors have x along a and y in the plane of a and b, and a Born tensor is that of the atom at its site's listed position, with a row for each direction of the field.", "The listed frequencies are harmonic, at Γ and transverse, with each degenerate set given once. Stability away from Γ wasn't calculated.", "The values leave out spin–orbit coupling.", "The remaining notes are on the crystal's structure and ground state.", "Without a U, the gap in r²SCAN+rVV10 of a compound with moments on an open d shell can be several times too narrow.", "With spin–orbit coupling a gap in r²SCAN+rVV10 is usually too narrow, so it needn't be nearer the real one than the gap without.", "r²SCAN+rVV10 can choose the wrong magnetic order, or give one to a crystal that really has none."], "caution": "Some of these results are doubtful; see the notes after them.", "values": {"static_permittivity": 13.0, "electronic_permittivity": 9.36, "ionic_permittivity": 3.69, "refractive_index": 3.06, "principal_refractive_indices": [3.057, 3.06, 3.06], "birefringence": 0.003, "reflectance_below_the_gap": 0.257, "electronic_polarisability_Å3_per_formula_unit": 24.4, "static_permittivity_tensor": [[12.5, 0, 0], [0, 12.5, 0], [0, 0, 14.1]], "electronic_permittivity_tensor": [[9.36, 0, 0], [0, 9.36, 0], [0, 0, 9.34]], "born_charges_e": [{"site": "Sr", "mean": 2.61, "tensor": [[2.15, 0, 0], [0, 2.15, 0], [0, 0, 3.54]]}, {"site": "Mn", "mean": 1.21, "tensor": [[1.36, 0, 0], [0, 1.36, 0], [0, 0, 0.9]]}, {"site": "Sb", "mean": -2.51, "tensor": [[-2.43, 0, 0], [0, -2.43, 0], [0, 0, -2.67]]}], "infrared_active_frequencies_cm-1": [107, 133, 179, 210], "permittivity_that_each_adds": [0.8, 1.35, 1.31, 0.23], "other_optical_frequencies_cm-1": [68, 122, 174, 180], "highest_polar_longitudinal_frequency_cm-1": 220}, "structure": {"cell": {"a": 4.563, "c": 7.708}, "sites": [["Sr", "1a", 0, 0, 0], ["Mn", "2d", "1/3", "2/3", 0.3828], ["Sb", "2d", "1/3", "2/3", 0.7342]], "relaxed_in": "r²SCAN+rVV10", "starting_structure": "a calculated one from the Materials Project"}, "ground_state": {"method": "r²SCAN+rVV10", "program": "dft", "energy_above_hull_meV_per_atom": 0, "magnetic_order": "antiferromagnetic"}, "notes_on_the_results": {"notes": ["Of the 3.69 that the ions add to the mean permittivity, 1.35 comes from the vibration at 133 cm⁻¹ (kinetic energy 79% Sr and 18% Sb), 1.31 from that at 179 cm⁻¹ (61% Mn and 37% Sb) and 0.80 from that at 107 cm⁻¹ (78% Sr and 14% Mn). The polar vibrations' mean frequency, weighted by what each adds and taken over inverse squares, is 139 cm⁻¹.", "The lowest optical vibration's kinetic energy is 67% Sb and 33% Mn, and the highest one's 72% Mn and 27% Sb.", "Where the gap without exact exchange is narrow or closed, as it is here, HSE06's electronic permittivity can be far off.", "Whether it has a gap depends on its magnetic state, since it is a metal in at least one other that was tried.", "The structure's symmetry forbids piezoelectricity.", "For comparison, the crystal was relaxed again and calculated wholly in PBEsol, with a U of 3.9 eV on Mn, without dispersion forces. Its volume there is 1.9% larger. Its gap on the k-mesh is then 0.64 eV. That gives a mean electronic permittivity of 11.04 and a static one of 15.5, with the lowest vibration at 67 cm⁻¹. That relaxation, and any run in PBEsol with phonons or Berry phases, count in this record's times, but not in its values."]}, "run_times": {"this_property": ["r²SCAN+rVV10 finite-difference Γ-point phonons with their ground state (5 atoms, 196 k-points, spin-polarised): 86 s on 16 vCPUs (Intel Xeon).", "r²SCAN+rVV10 single point with Berry-phase polarisation (5 atoms, 320 k-points, spin-polarised): 15 s on 4 vCPUs (Intel Xeon).", "r²SCAN+rVV10 single point with Berry-phase polarisation, 5 runs (5 atoms, 320 k-points, spin-polarised): 8 to 30 s each on 16 vCPUs, summing to 79 s.", "HSE06 single point (5 atoms, 75 k-points, spin-polarised): 17 s on 16 vCPUs (AMD EPYC).", "HSE06 DFPT permittivity and Born charges with their ground state (5 atoms, 75 k-points, 600-point k-mesh for the field's response in a reduced basis, 1,568-point k-mesh for the sum of the electric susceptibility, 18-point k-mesh for the exact exchange in that response, spin-polarised): 15 min on 32 vCPUs (Intel Xeon).", "PBEsol+U single point, 3 runs (5 atoms, spin-polarised): from 9 s (75 k-points) to 20 s (384 k-points) on 4 vCPUs (AMD EPYC), summing to 46 s.", "PBEsol+U relaxation (5 atoms, 196 k-points, spin-polarised, 5 steps): 22 s on 4 vCPUs (AMD EPYC).", "PBEsol+U single point with band energies, 4 runs (5 atoms, 320 k-points, spin-polarised): from 15 s (bands at 6 k-points) to 37 s (bands at 117 k-points) on 4 vCPUs (AMD EPYC), summing to 87 s.", "PBEsol+U DFPT Γ-point phonons, permittivity and Born charges with their ground state (5 atoms, 196 k-points, 405-point k-mesh for the density and further k-points of its own for the field's response, spin-polarised): 54 s on 16 vCPUs (AMD EPYC).", "Together these used 9.0 vCPU-hours."]}}